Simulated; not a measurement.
{"formula": "C6H10N2O4", "space_group": "Ibam", "property": "Bader charges", "method": {"name": "r²SCAN+rVV10, with Bader's analysis of the density", "program": "our DFT code", "known_error": "In our tests on over 100 crystals, our DFT code's and VASP's mean charges of an element differed by 0.01 e in the median, and by about 0.3 e at most, in perchlorates, where our DFT code's match a calculation with all the electrons."}, "notes": ["Sites are numbered by element in the order of the structure's list, and are given only where an element's atoms differ by 0.05 e or more.", "A Bader charge is not an oxidation state: in a salt it's usually smaller, and in an alloy it also counts how the atoms share the space.", "Our own script averages the atoms' charges, and gives any maximum of the density on a bond between two like atoms of a non-metal or metalloid to those atoms."], "caution": "The crystal's structure or ground state is in some doubt; see the notes after the results.", "structure": {"cell": {"a": 8.25, "b": 12.228, "c": 6.731}, "sites": [["C", "8j", 0.0799, 0.1047, 0], ["C", "8j", 0.0892, 0.8985, 0], ["C", "8j", 0.1745, 0.9974, 0], ["H", "8j", 0.1572, 0.8226, 0], ["H", "16k", 0.0707, 0.2958, 0.1608], ["H", "16k", 0.0731, 0.3947, 0.3371], ["O", "8j", 0.1631, 0.1918, 0], ["O", "8j", 0.173, 0.5034, 0], ["N", "8g", 0, 0.3454, 0.25]], "relaxed_in": "r²SCAN+rVV10", "starting_structure": "a measured one from the Crystallography Open Database"}, "values": {"mean_charges_e": {"C": 0.53, "H": 0.42, "O": -1.24, "N": -1.2}, "charges_of_unlike_sites_e": {"C1": 0.82, "C2": -0.08, "C3": 0.84, "H1": 0.08, "H2": 0.5, "H3": 0.51}, "mean_basin_volumes_Å3": {"C": 8.4, "H": 3.0, "O": 15.2, "N": 14.4}}, "ground_state": {"method": "r²SCAN+rVV10", "program": "our DFT code", "energy_above_hull_meV_per_atom": 146, "magnetic_order": "none"}, "notes_on_the_results": {"notes": ["The remaining notes are on the crystal's structure and ground state.", "Its volume ends 6% smaller than in the measured structure from which it began. The calculation leaves out thermal and zero-point expansion.", "In our tests on crystals of molecules, so narrow a gap in r²SCAN+rVV10 was typically 25 to 40% narrower than HSE06's, which may itself be too narrow."]}, "run_times": {"this_property": ["Our DFT code, r²SCAN+rVV10 single point with Bader charges (44 atoms, 128 k-points): 10 s on 16 vCPUs (AMD EPYC)."]}}